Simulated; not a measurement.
{"formula": "Ti8AlSn2", "space_group": "C2/m", "property": "Mössbauer parameters", "of": {"nucleus": "119Sn"}, "method": {"name": "r²SCAN", "program": "dft", "known_error": "In our tests its isomer shifts missed 27 measured ones by 0.12 mm/s on average, and its splittings were typically a quarter off, and too large for tin(II)."}, "notes": ["The parameters are for atoms at rest. Velocities are for the γ ray of 23.87 keV. The splitting has the sign of eQVzz, for the excited level's tabulated quadrupole moment Q of −132 mb (Stone, IAEA, INDC(NDS)-0833, 2021).", "The hyperfine field rests on the calculated magnetic order, leaves out its orbital and dipolar parts, and isn't given as a value. At Sb in Pd₂MnSb it was 15% too large (Phys. Rev. C 13, OSTI 7362589).", "The isomer shift is against CaSnO₃ or SnO₂, from the density at the nucleus by a straight line that is fitted to the measured shifts of 27 sites. How well it ranks similar crystals hasn't been tested.", "Spin–orbit coupling is left out, which can move the gradients at and beside Sn. In our tests it moved some heavy elements' by next to nothing, and Bi's in Bi₂Se₃ by over half.", "The gradients are those of the magnetic state, whose order, uneven filling of the orbitals or slight distortion can give a site a gradient or an asymmetry that the structure's symmetry forbids.", "The remaining notes are on the crystal's structure and ground state.", "r²SCAN can give a metal moments that are too large, or that the real one lacks, and can choose the wrong order."], "structure": {"cell": {"a": 14.525, "b": 4.191, "c": 6.97, "beta": 112.14}, "sites": [["Ti", "4i", 0.0843, 0, 0.442], ["Ti", "4i", 0.1777, 0, 0.9145], ["Ti", "4i", 0.3625, 0, 0.8115], ["Ti", "4i", 0.4581, 0, 0.2392], ["Al", "2a", 0, 0, 0], ["Sn", "4i", 0.2854, 0, 0.3501]], "relaxed_in": "r²SCAN", "starting_structure": "a calculated one from the Alexandria database"}, "values": {"sites": {"Sn": {"isomer_shift_mm_per_s": 1.66, "quadrupole_splitting_mm_per_s": -0.63, "Vzz_1e21_V_per_m2": 7.58, "asymmetry": 0.13, "Vzz_axis": "at 79° to its shortest bond (to Ti)", "contact_hyperfine_field_T": null}}}, "ground_state": {"method": "r²SCAN", "program": "dft", "energy_above_hull_meV_per_atom": 64, "magnetic_order": "antiferromagnetic"}, "notes_on_the_results": {"notes": ["At Sn the calculation gives a contact hyperfine field of size 6.3 T.", "By Löwdin's projections, Sn's valence shell holds 1.40 s and 3.33 p electrons, of which the p orbital along the axis of Vzz holds 1.06 electrons, and the two across it 1.13 each on average. These counts move charge from anions to cations, so they compare only between sites with like neighbours, and to about 0.03 electron. In our tests an imbalance of under 0.2 electron followed the gradient poorly. In a few test crystals an s electron was worth about +3.6 mm/s of shift, and a p electron −0.4."]}, "run_times": {"this_property": ["r²SCAN single point with electric field gradients, 2 runs (22 atoms, spin-polarised): 2.0 min (240 k-points) and 4.5 min (525 k-points) on 16 vCPUs (AMD EPYC).", "r²SCAN single point (22 atoms, 288 k-points, spin-polarised): 2.6 min on 16 vCPUs (AMD EPYC).", "Together these used 2.4 vCPU-hours."]}}